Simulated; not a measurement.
{"formula": "MgGeB2O6", "space_group": "C2/c", "property": "lattice thermal conductivity", "of": {"temperature_K": 300}, "method": {"name": "the phonons' Boltzmann equation with three-phonon, four-phonon and isotope scattering, and wave-like tunnelling between branches, on forces from r²SCAN", "program": "The DFT code, phono3py 4.13 and FourPhonon 1.3, with our own scripts for the force constants", "known_error": "In our test of r²SCAN near 300 K on 44 crystals that are bonded in three dimensions, it lay typically 13% above single crystals' measured values and 50% above polycrystals', and one in ten was off by a factor of 2."}, "notes": ["The conductivity is a mean over directions, for the perfect lattice as it is at 0 K, whether or not that survives to this temperature.", "The force constants were fitted to the forces in 70 randomly displaced supercells, with Born charges found by perturbation theory with r²SCAN.", "The strongest bonds set the cubic forces' share, which says little of a loosely held atom.", "The carriers' medians are weighted by the heat that each mode carries, and that of the free path needn't be the product of the other two. These medians follow whichever modes still carry the heat, so more scattering can raise them.", "Branches are counted from the lowest at each wavevector.", "The phonons' mesh has 350 wavevectors, and a listed mode's share of the heat is that of all its equivalent wavevectors together. The modes nearest Γ also stand for the longer waves that the mesh misses, so their shares, and those of the lowest frequencies, depend on the mesh.", "Tunnelling between branches is in the conductivity, and is left out of the shares of the heat and of the medians.", "The crystal is taken as perfectly ordered, and any mixing of its elements on one kind of site, as in a solid solution, would usually lower the conductivity, and greatly if their masses differ widely.", "An element's sites are numbered in the order in which the structure lists them.", "Wavevectors q are in the reciprocal axes of the conventional cell.", "The remaining notes are on the crystal's structure and ground state.", "The gap in r²SCAN is typically 20 to 30% too narrow, by our tests."], "caution": "The crystal's structure or ground state is in some doubt; see the notes after the results.", "structure": {"cell": {"a": 9.247, "b": 8.187, "c": 5, "beta": 113.12}, "sites": [["Mg", "4e", 0, 0.1002, 0.25], ["Ge", "4e", 0, 0.7203, 0.25], ["B", "8f", 0.2068, 0.4199, 0.1703], ["O", "8f", 0.1107, 0.2769, 0.136], ["O", "8f", 0.1243, 0.1026, 0.6854], ["O", "8f", 0.1588, 0.4535, 0.8357]], "relaxed_in": "r²SCAN", "starting_structure": "a calculated one from the Alexandria database"}, "values": {"conductivity_W_per_m_K": 14, "conductivity_by_axis_W_per_m_K": {"a": 16, "b": 12, "c": 14}, "principal_conductivities_W_per_m_K": [12, 14, 16], "isotopically_pure_conductivity_W_per_m_K": 14, "conductivity_in_100_nm_grains_W_per_m_K": 7.6, "conductivity_by_axis_within_one_100_nm_grain_W_per_m_K": {"a": 8.5, "b": 6.7, "c": 7.4}, "frequency_below_which_heat_is_carried_in_100_nm_grains_cm-1": {"50%": 119, "90%": 354}, "percent_of_heat_by_the_lowest_three_branches_in_100_nm_grains": 71, "lattice_thermal_diffusivity_mm2_per_s": 5.1, "isochoric_heat_capacity_MJ_per_m3_K": 2.77, "heat_carriers": {"median_free_path_nm": 84, "median_speed_km_per_s": 5.0, "median_lifetime_ps": 16, "percent_of_heat_capacity_that_carries_half_the_heat": 0.5}, "frequency_below_which_heat_is_carried_cm-1": {"50%": 88, "90%": 232}, "percent_of_heat_by_frequency_cm-1": {"0 to 50": 9, "50 to 100": 49, "100 to 150": 24, "150 to 200": 6, "200 to 250": 3, "250 to 300": 2, "300 to 350": 2, "350 to 400": 2, "over 400": 4}, "percent_of_heat_by_branch": {"1": 38, "2": 25, "3": 21, "4": 2, "5": 1, "6": 1, "7 to 60": 11}, "modes_that_carry_the_most_heat": [{"branch": 3, "at": "q = (1/5, 0, 0)", "equivalent_wavevectors": 2, "frequency_cm-1": 79, "speed_km_per_s": 9.8, "lifetime_ps": 36, "percent_of_heat": 5.5}, {"branch": 1, "at": "q = (1/5, 1/5, 0)", "equivalent_wavevectors": 4, "frequency_cm-1": 58, "speed_km_per_s": 5.2, "lifetime_ps": 66, "percent_of_heat": 5.2}, {"branch": 1, "at": "q = (0, 1/5, 0)", "equivalent_wavevectors": 2, "frequency_cm-1": 45, "speed_km_per_s": 5.5, "lifetime_ps": 74, "percent_of_heat": 3.9}, {"branch": 1, "at": "q = (0, 0, 1/7)", "equivalent_wavevectors": 2, "frequency_cm-1": 55, "speed_km_per_s": 5.0, "lifetime_ps": 76, "percent_of_heat": 3.8}, {"branch": 2, "at": "q = (0, 0, 1/7)", "equivalent_wavevectors": 2, "frequency_cm-1": 58, "speed_km_per_s": 5.4, "lifetime_ps": 65, "percent_of_heat": 3.8}, {"branch": 1, "at": "q = (1/5, 0, 0)", "equivalent_wavevectors": 2, "frequency_cm-1": 42, "speed_km_per_s": 5.3, "lifetime_ps": 72, "percent_of_heat": 3.1}, {"branch": 1, "at": "q = (1/5, 1/5, −1/7)", "equivalent_wavevectors": 4, "frequency_cm-1": 55, "speed_km_per_s": 4.3, "lifetime_ps": 45, "percent_of_heat": 2.7}, {"branch": 3, "at": "q = (0, 1/5, 0)", "equivalent_wavevectors": 2, "frequency_cm-1": 70, "speed_km_per_s": 8.5, "lifetime_ps": 20, "percent_of_heat": 2.4}], "heat_capacity_weighted_anharmonic_linewidth_percent_of_frequency": 1.4, "cubic_forces_at_classical_thermal_displacements_percent_of_harmonic": 11, "four_phonon_percent_of_heat_carrying_phonons_scattering": 3, "tunnelling_percent_of_conductivity": 4}, "ground_state": {"method": "r²SCAN", "program": "dft", "energy_above_hull_meV_per_atom": 88, "magnetic_order": "none"}, "notes_on_the_results": {"notes": ["The direction of the lowest principal value lies along b.", "The conductivity would be 3% higher without four-phonon scattering, and unchanged in the relaxation-time approximation.", "Our own correction for the longest sound waves, which phono3py's mesh samples poorly, gives 19% of the conductivity.", "The grains' walls are taken to scatter every phonon. The conductivity in grains includes 0.55 W/(m K) of tunnelling, which was calculated again with the walls' scattering added to the modes' widths. The values by axis within one grain include tunnelling.", "Tunnelling isn't calculated again for the mean values without four-phonon scattering and with one isotope of each element, but is held at 0.54 W/(m K).", "By the fitted force constants, the lowest optical mode at Γ is 149 cm⁻¹, moving the atoms mostly along a, with 82% of its kinetic energy on Ge and 11% on O; and the lowest mode of the waves that double the cell, at q = (1/2, 1/2, 0), is 127 cm⁻¹, with 62% of its kinetic energy on Ge and 23% on O (13% on O2). A mode can be low because its atoms are heavy, so these shares needn't show which atom is held most loosely.", "A separate calculation of its harmonic spectrum, by frozen waves, found no imaginary mode at its own wavevectors.", "The remaining notes are on the crystal's structure and ground state.", "The crystal lies 88 meV per atom above another structure of this formula, one from Alexandria in space group R-3."]}, "run_times": {"this_property": ["Drawing of randomly displaced supercells: 2 s on 4 vCPUs (AMD EPYC).", "r²SCAN single point, 46 runs: from 6 s (60 atoms, 12 k-points) to 29 s (100 atoms, 2×2×2 k-mesh) on 16 vCPUs (Intel Xeon), summing to 11 min.", "r²SCAN single point, 28 runs: from 17 s (60 atoms, 2×2×2 k-mesh) to 24 s (80 atoms, 4 k-points) on 4 vCPUs (Intel Xeon), summing to 9.4 min.", "r²SCAN DFPT permittivity and Born charges with their ground state (20 atoms, 60 k-points, further k-points of its own for the field's response): 11 s on 16 vCPUs (Intel Xeon).", "phono3py and FourPhonon, phonon Boltzmann transport with three-phonon scattering and randomly sampled four-phonon processes, after a fit of force constants to given forces (20 atoms, 350 three-phonon q-points): 5.9 min on 16 vCPUs (AMD EPYC).", "Together these used 5.3 vCPU-hours."]}}